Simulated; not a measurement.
{"formula": "CuC3NH4I", "space_group": "P-1", "property": "point defect", "of": {"defect": "Cu vacancy"}, "method": {"name": "HSE06 supercell at one k-point, with the atoms held where r²SCAN+rVV10 left them after a search in PBEsol, and corrected for its size", "program": "VASP 6.6.1, with our DFT code for the band gap and the permittivities, and pydefect 0.10.1 for the correction"}, "notes": ["Charges from +3 to −1 were calculated, in a supercell of 100 atoms whose images lie 10.3 Å apart. There, at one mean-value k-point, away from Γ, VASP relaxed five defect structures with PBEsol, and then, with r²SCAN+rVV10, the best at each charge that the defect held. A relaxation stops, often at its first step in the second functional, once it is predicted to gain under 4 meV more in the first or 8 meV in the second, and that gain is counted. One that runs out of steps may have up to 50 meV left. The size correction (after Kumagai and Oba) uses a static permittivity of 4.2 to 5.9 by axis.", "The remaining notes are on the crystal's structure and ground state.", "Another structure of this formula may hold other molecules, as an isomer does, and then isn't a form of the same compound.", "r²SCAN binds monovalent Cu in halides too weakly against divalent Cu and the metal, by 0.3 to 0.5 eV for each Cu atom in our tests against measurement. So it makes the real CuCl, CuBr and CuI unstable, and halides with less Cu too stable.", "r²SCAN+rVV10 puts Cu's and Ag's filled d levels too high, so such a compound's gap is typically 0.6 to 1.1 eV too narrow, and can close."], "caution": "Some of these results are doubtful; see the notes after them.", "values": {"host_band_gap_eV": 2.03, "stable_charges": [0, -1], "transition_levels": [{"charges": "0/-1", "above_valence_band_eV": null, "below_conduction_band_eV": null}]}, "structure": {"cell": {"a": 4.204, "b": 7.983, "c": 8.173, "alpha": 111.43, "beta": 102.87, "gamma": 93.07}, "sites": [["N", "2i", 0.1155, 0.1502, 0.1651], ["H", "2i", 0.1502, -0.0078, 0.7299], ["H", "2i", 0.2705, 0.4176, 0.032], ["H", "2i", 0.3819, 0.6455, 0.8532], ["H", "2i", 0.5077, 0.2731, 0.9037], ["Cu", "2i", 0.2769, 0.3587, 0.404], ["C", "2i", 0.0817, 0.9958, 0.8513], ["C", "2i", 0.1998, 0.1461, 0.0137], ["C", "2i", 0.4131, 0.3055, 0.0239], ["I", "2i", 0.1716, 0.6832, 0.407]], "relaxed_in": "r²SCAN+rVV10", "starting_structure": "a measured one from the Crystallography Open Database"}, "ground_state": {"method": "r²SCAN+rVV10", "program": "our DFT code", "energy_above_hull_meV_per_atom": 189, "magnetic_order": "none"}, "notes_on_the_results": {"notes": ["VASP then ran HSE06 on two of the defect's structures and on the perfect cell, with the atoms held. Those are the states that were stable in r²SCAN or might become so, and the hybrid hasn't tested any other charge. The valence-band top is the perfect cell's highest level, moved by r²SCAN's step from its k-point to the true top, and the gap of 2.0 eV is HSE06's by our DFT code. These values leave out spin–orbit coupling, which narrows the ground state's gap by 0.06 eV.", "A carrier is widely spread in the hybrid. In so small a cell its exchange with itself and the size correction then make its level too deep, so that isn't settled. In our tests such acceptors came out 0.15 to 0.35 eV deeper than measured.", "As the Fermi level rises through the gap, the defect's charge goes from 0 to −1. (0/−1) isn't settled, and came out 0.59 eV above the valence-band top and 1.44 eV below the conduction-band bottom. No positive state was found to be stable in the gap.", "Counting from the valence-band top, the study from r²SCAN+rVV10's energies, in the same gap, has (0/−1) at 0.30 eV.", "At a charge of 0, with one unpaired electron, its nearest N (at first 1.99 Å away) moves about 0.05 Å outwards. At a charge of −1, its nearest N (at first 1.99 Å away) moves about 0.05 Å outwards.", "At a charge of 0 a carrier has a wide orbital, which in so small a cell gains up to 0.11 eV too much by exchange with itself, so it may be bound that much less.", "The remaining notes are on the crystal's structure and ground state.", "Its volume ends 6% smaller than in the measured structure from which it began. The calculation leaves out thermal and zero-point expansion.", "Another structure of this formula, a measured one (COD 7217320) in space group Pcca, lies 5 meV per atom below the crystal."], "on_the_method": {"known_error": "This sort of defect wasn't checked systematically, but donors' levels deeper than 0.1 eV were 0.3 eV from measured ones on average, and anion vacancies' 0.5 eV."}}, "run_times": {"this_property": ["Our DFT code, r²SCAN single point (20 atoms, 48 k-points): 27 s on 4 vCPUs (Intel Xeon).", "Our DFT code, r²SCAN single point (20 atoms, 168 k-points): 22 s on 16 vCPUs (Intel Xeon).", "Our DFT code, r²SCAN single point with band energies, 4 runs (20 atoms): from 8 s (48 k-points, bands at 30 k-points) to 12 s (48 k-points, bands at 170 k-points) on 16 vCPUs (Intel Xeon), summing to 41 s.", "Our DFT code, HSE06 single point with band energies (20 atoms, 72 k-points, bands at 6 k-points): 5.3 min on 16 vCPUs (Intel Xeon).", "Our DFT code, r²SCAN DFPT Γ-point phonons, permittivity and Born charges with their ground state (20 atoms, 112 k-points, further k-points of its own for the field's response): 2.0 min on 16 vCPUs (Intel Xeon).", "pydefect, finite-size charge corrections, 5 runs: 2 to 4 s each on 4 vCPUs (AMD EPYC), summing to 14 s.", "Its runs, timed or not, include those on the perfect crystal, and the semilocal search for the defect's structures."]}}